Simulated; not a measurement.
{"series": "A molecule parts over two of the surface's atoms (the etchant: HX; the proton's relay: none; the surface: Mo(110), with half a layer of O in threefold hollows (2×1); the earlier steps: 1 × HX on one O; the atoms to which its halves are drawn: Mo and OH)", "what_changes": "the halogen X", "about": "These values are gathered from the members' own records, and the series may have further members that aren't given here. A pair of members is compared in the methods that have both. The methods disagree on it if two put it in opposite orders, each by more than any stated margin, and it's otherwise too close to tell if one is within that margin. Signs are counted likewise. A percentage is null where the mean size is within the margin. Agreement between methods doesn't show that they're right.", "quantities": [{"quantity": "the barrier from the lowest earlier minimum on the surface to the saddle, in eV", "methods_and_checks": ["Plane-wave PAW DFT on slabs in the DFT code, with no zero-point terms. A learned potential proposed the structures, r²SCAN+rVV10 converged them, and any other method is a single point on those. This sort of step hasn't been checked against measurements. Where 17 saddles from the same search were set against experiments, mostly for small molecules on silicon and metals, r²SCAN+rVV10's energy from the gas was off by 0.38 eV on average (70% of their mean size), and too low in 16. In a related check of 14 measured bonds of H, O, Cl and I atoms to metals, r²SCAN+rVV10 overbound by a mean 12% (28% in the four with a halogen), where RPBE erred by 5%. RPBE has no dispersion term, so can put a state that dispersion binds, as it does a large adsorbed molecule, far too high. The methods' agreement is therefore also counted without it."], "members": [{"member": "F", "note": "Its own record lists a doubt.", "r²SCAN+rVV10": 0.3, "rev-vdW-DF2": 0.36, "RPBE": 0.46}, {"member": "Cl", "note": "Its own record lists a doubt.", "r²SCAN+rVV10": 0.4, "rev-vdW-DF2": 0.43}, {"member": "Br", "note": "No path was found."}]}, {"quantity": "the largest rise on the whole way from the reactants to the products, any desorption included, in eV", "methods_and_checks": ["Plane-wave PAW DFT on slabs in the DFT code, with no zero-point terms. A learned potential proposed the structures, r²SCAN+rVV10 converged them, and any other method is a single point on those. This sort of step hasn't been checked against measurements. Where 17 saddles from the same search were set against experiments, mostly for small molecules on silicon and metals, r²SCAN+rVV10's energy from the gas was off by 0.38 eV on average (70% of their mean size), and too low in 16. In a related check of 14 measured bonds of H, O, Cl and I atoms to metals, r²SCAN+rVV10 overbound by a mean 12% (28% in the four with a halogen), where RPBE erred by 5%. RPBE has no dispersion term, so can put a state that dispersion binds, as it does a large adsorbed molecule, far too high. The methods' agreement is therefore also counted without it."], "members": [{"member": "F", "note": "Its own record lists a doubt. In r²SCAN+rVV10 its surface after the step lies 0.37 eV above the lowest product found, so a better way to the gas may need up to that much less.", "r²SCAN+rVV10": 1.06, "rev-vdW-DF2": 1.0, "RPBE": 0.53}, {"member": "Cl", "note": "Its own record lists a doubt. In r²SCAN+rVV10 its surface after the step lies 0.17 eV above the lowest product found, so a better way to the gas may need up to that much less.", "r²SCAN+rVV10": 0.83, "rev-vdW-DF2": 0.7}, {"member": "Br", "note": "No path was found."}]}, {"quantity": "the saddle's energy from the gas, in eV", "methods_and_checks": ["Plane-wave PAW DFT on slabs in the DFT code, with no zero-point terms. A learned potential proposed the structures, r²SCAN+rVV10 converged them, and any other method is a single point on those. This sort of step hasn't been checked against measurements. Where 17 saddles from the same search were set against experiments, mostly for small molecules on silicon and metals, r²SCAN+rVV10's energy from the gas was off by 0.38 eV on average (70% of their mean size), and too low in 16. In a related check of 14 measured bonds of H, O, Cl and I atoms to metals, r²SCAN+rVV10 overbound by a mean 12% (28% in the four with a halogen), where RPBE erred by 5%. RPBE has no dispersion term, so can put a state that dispersion binds, as it does a large adsorbed molecule, far too high. The methods' agreement is therefore also counted without it."], "members": [{"member": "F", "note": "Its own record lists a doubt.", "r²SCAN+rVV10": -0.29, "rev-vdW-DF2": -0.18, "RPBE": 0.2}, {"member": "Cl", "note": "Its own record lists a doubt.", "r²SCAN+rVV10": -0.08, "rev-vdW-DF2": -0.01, "RPBE": 0.4}, {"member": "Br", "note": "No path was found."}], "agreement": {"margin": 0.03, "all methods but RPBE": {"on_each_member's_sign": {"agree": 1, "disagree": 0, "too_close_to_tell": 1}, "on_each_pair's_order": {"agree": 1, "disagree": 0}}, "all methods": {"on_each_member's_sign": {"agree": 0, "disagree": 2}, "on_each_pair's_order": {"agree": 1, "disagree": 0}}, "rev-vdW-DF2 against r²SCAN+rVV10": {"on_each_member's_sign": {"agree": 1, "disagree": 0, "too_close_to_tell": 1}, "on_each_pair's_order": {"agree": 1, "disagree": 0}, "mean_difference": 0.09, "mean_absolute_difference_as_percent_of_the_mean_size": 48.6, "mean_absolute_difference_in_changes_between_members_as_percent_of_their_mean_size": 19.0}, "RPBE against r²SCAN+rVV10": {"on_each_member's_sign": {"agree": 0, "disagree": 2}, "on_each_pair's_order": {"agree": 1, "disagree": 0}, "mean_difference": 0.485, "mean_absolute_difference_as_percent_of_the_mean_size": 262.2, "mean_absolute_difference_in_changes_between_members_as_percent_of_their_mean_size": 4.8}}}, {"quantity": "the adsorption energy, in eV", "methods_and_checks": ["Plane-wave PAW DFT on slabs in the DFT code, with no zero-point terms. A learned potential proposed the structures, r²SCAN+rVV10 converged them, and any other method is a single point on those. This sort of step hasn't been checked against measurements. Where 17 saddles from the same search were set against experiments, mostly for small molecules on silicon and metals, r²SCAN+rVV10's energy from the gas was off by 0.38 eV on average (70% of their mean size), and too low in 16. In a related check of 14 measured bonds of H, O, Cl and I atoms to metals, r²SCAN+rVV10 overbound by a mean 12% (28% in the four with a halogen), where RPBE erred by 5%. RPBE has no dispersion term, so can put a state that dispersion binds, as it does a large adsorbed molecule, far too high. The methods' agreement is therefore also counted without it."], "members": [{"member": "F", "note": "Its own record lists a doubt.", "rev-vdW-DF2": -0.54, "RPBE": -0.26}, {"member": "Cl", "note": "Its own record lists a doubt.", "rev-vdW-DF2": -0.44, "RPBE": -0.08}, {"member": "Br", "note": "Its own record lists a doubt.", "rev-vdW-DF2": -0.43, "RPBE": -0.02}]}, {"quantity": "the reaction energy, in eV", "methods_and_checks": ["Plane-wave PAW DFT on slabs in the DFT code, with no zero-point terms. A learned potential proposed the structures, r²SCAN+rVV10 converged them, and any other method is a single point on those. This sort of step hasn't been checked against measurements. Where 17 saddles from the same search were set against experiments, mostly for small molecules on silicon and metals, r²SCAN+rVV10's energy from the gas was off by 0.38 eV on average (70% of their mean size), and too low in 16. In a related check of 14 measured bonds of H, O, Cl and I atoms to metals, r²SCAN+rVV10 overbound by a mean 12% (28% in the four with a halogen), where RPBE erred by 5%. RPBE has no dispersion term, so can put a state that dispersion binds, as it does a large adsorbed molecule, far too high. The methods' agreement is therefore also counted without it."], "members": [{"member": "F", "note": "Its own record lists a doubt. It's to the lowest product found. The path's own is +0.47 eV in r²SCAN+rVV10.", "r²SCAN+rVV10": 0.1, "rev-vdW-DF2": 0.14, "RPBE": -0.03}, {"member": "Cl", "note": "Its own record lists a doubt. It's to the lowest product found. The path's own is -0.29 eV in r²SCAN+rVV10. The lowest product also has Mo49–O68 formed, and Mo56–O68 parted, which its energy includes.", "r²SCAN+rVV10": -0.45, "rev-vdW-DF2": -0.47, "RPBE": -0.53}, {"member": "Br", "note": "Its own record lists a doubt. It's to the lowest product found. The first search's product gives -0.68 eV in r²SCAN+rVV10. The lowest product also has Mo53–Br73 formed, and Mo59–Br73 parted, which its energy includes.", "r²SCAN+rVV10": -0.79, "rev-vdW-DF2": -0.8, "RPBE": -0.88}], "agreement": {"margin": 0.03, "all methods but RPBE": {"on_each_member's_sign": {"agree": 3, "disagree": 0}, "on_each_pair's_order": {"agree": 3, "disagree": 0}}, "all methods": {"on_each_member's_sign": {"agree": 2, "disagree": 0, "too_close_to_tell": 1}, "on_each_pair's_order": {"agree": 3, "disagree": 0}}, "rev-vdW-DF2 against r²SCAN+rVV10": {"on_each_member's_sign": {"agree": 3, "disagree": 0}, "on_each_pair's_order": {"agree": 3, "disagree": 0}, "mean_difference": 0.00333, "mean_absolute_difference_as_percent_of_the_mean_size": 5.2, "mean_absolute_difference_in_changes_between_members_as_percent_of_their_mean_size": 6.7}, "RPBE against r²SCAN+rVV10": {"on_each_member's_sign": {"agree": 2, "disagree": 0, "too_close_to_tell": 1}, "on_each_pair's_order": {"agree": 3, "disagree": 0}, "mean_difference": -0.1, "mean_absolute_difference_as_percent_of_the_mean_size": 22.4, "mean_absolute_difference_in_changes_between_members_as_percent_of_their_mean_size": 5.6}}}]}